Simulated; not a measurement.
{"layers_of": "CN", "formula": "CN", "series": "Only the coverage changes.", "face": "Ni₂Al₃(10-11)", "about": "Part of a network of reactions for the thermal atomic layer deposition of Ni2Al3 on itself. The slab was cut from the crystal at rev-vdW-DF2's lattice (a = 4.023, c = 4.895 Å), and is 8.5 Å thick, with its lowest 56% of atoms held and Al outermost. In rev-vdW-DF2 it had the lowest surface energy of 27 endings of 9 low-index faces that aren't polar, each in its smallest cell, at chemical potentials midway between those of the film's equilibria with its two neighbouring solids. In rev-vdW-DF2's tests of this slab with Cl, CO and an adatom, a finer k-mesh than the energies' moved an energy of adsorption by up to 0.01 eV (0.9%), a wider cell (where the site was the same) by 0.01 eV (0.9%), and more held layers by 0.04 eV (2.9%), where the percentages are of those energies' mean size.", "method": "Plane-wave PAW DFT in our DFT code. rev-vdW-DF2 made the structures and vibrations, from starts that learned potentials proposed, and r²SCAN+rVV10, optB88-vdW and RPBE are single points on those structures. optB88-vdW is close kin to rev-vdW-DF2, so their agreement shows little. RPBE has no dispersion, so it binds large fragments too weakly, to the slab and to each other. A star marks what is adsorbed. Energies are electronic, with no zero-point energy unless they say so. PET-MAD ran with D3 dispersion. The slab is Al60Ni30, with its lowest 50 atoms held, in a cell of 1.21 nm² by 25 Å, with a dipole correction. Its k-mesh is 2×2 shifted for structures and 3×3 for energies, which are extrapolated from a Gaussian smearing of 0.2 eV. Each energy had a search for lower electronic states. rev-vdW-DF2's also tested for a magnet, and the other methods have spin only where it found one. Each layer is the lowest that was found with every copy whole and touching the slab, and with no atom of the slab over about 1.8 Å from its site. It has to repeat with the cell, so an order that doesn't fit is missed. Copies may not come within bonding distance, of about 1.25 single bonds, except by metal, Si or B atoms, or as bare P. Nothing here tests a layer against breaking up, or against a compound of the film.", "known_errors": ["Against 9 binding energies of H, O and small molecules on Ru, Rh and Ir, derived from measurements, the mean absolute error was 0.33 eV (29% of the mean size) in rev-vdW-DF2, 0.49 (43%) in r²SCAN+rVV10, 0.33 (29%) in optB88-vdW and 0.29 (25%) in RPBE. In rev-vdW-DF2, all of them were too strong. RPBE's error is mostly that of NH₃ and two alkanes, which it binds too weakly or not at all. In rev-vdW-DF2, 7 differences between them of over 0.2 eV (0.61 on average) were 25% off, and 100% had the right sign. So rev-vdW-DF2 missed our pass mark (0.2 eV and 25%, with differences under 50% off and 85% right in sign). Trends between faces are barely tested. No measured case had a halogen, a precursor or a large ligand, or was on Mo or a compound.", "Against the 7 densest layers seen in vacuum on Ru and Rh, the mean absolute error was 0.10 of a layer (17% of the mean size) in rev-vdW-DF2, 0.14 (23%) in r²SCAN+rVV10, 0.10 (17%) in optB88-vdW and 0.08 (14%) in RPBE. Ours end where one more molecule binds by under 30 kT, partly at assumed temperatures, and Cl's and Br's were 56% and 31% too dense in rev-vdW-DF2, though slow sticking may limit the measured ones. Against 2 measured falls of binding with coverage on Ru, the mean absolute error was 0.18 eV (41% of the mean size) in rev-vdW-DF2, 0.15 (34%) in r²SCAN+rVV10, 0.18 (40%) in optB88-vdW and 0.07 (16%) in RPBE. So rev-vdW-DF2 met our pass mark (20% in the layers, and 0.2 eV and 50% in the falls). No measured case was of a large ligand, or on Mo or a compound.", "For 42 random fragments and faces, a search twice as long from another seed differed by 0.010 eV a copy on average over 216 counts (4% of their mean change with coverage), and 0.24 at worst, where no atom of the slab had moved by over 0.8 Å. Where one had, it was 0.037 eV a copy on average over 69 counts (11% of their mean change with coverage), and 0.23 at worst.", "In 54 random cases with no spin in the narrower cells, VASP's r²SCAN+rVV10 gave the changes in a copy's mean energy with coverage within 0.011 eV of this program's on average (2.4% of their mean size), and 0.05 eV at worst."], "search": "At each count the learned potential PET-MAD began 80 to 128 relaxations, of ordered and random arrangements and of changes to the lowest. Another learned potential also ranked the lowest, with short anneals. DFT relaxed up to 4 of each count, and a lower one may exist.", "reaction": "CH4(g) + NH3(g) → CN* + 3.5 H2(g)", "how_to_read": "A further copy's energy is the mean for those added since the row before. Structures have z from the clean slab's highest atom. Only the last listed copy vibrates, with everything else still, and it needn't be a typical one.", "clean_face_in_rev-vdW-DF2": {"sides_Å": [[11.72, 0.0], [-5.55, 10.32]], "repeats_of_its_smallest_cell": 5, "work_function_eV": 3.87, "highest_atoms_Å": "Ni -1.27 9.65 -1.27; Ni 0.83 1.39 -1.27; Ni 2.19 7.58 -1.27; Ni 5.64 5.52 -1.28; Ni 9.09 3.45 -1.27; Ni 6.43 2.92 -1.21; Ni 2.98 4.98 -1.21; Ni 9.88 0.86 -1.21; Ni -3.93 9.11 -1.21; Ni -0.48 7.05 -1.21; Al 5.34 1.11 0.00; Al 1.90 3.17 0.00; Al 3.25 9.36 0.00; Al 6.70 7.30 0.00; Al -1.56 5.23 0.00; Al 7.98 1.59 -0.06; Al 4.53 3.67 -0.06; Al 5.88 9.85 -0.06; Al -2.38 7.78 -0.06; Al 1.07 5.72 -0.06; Al 0.63 8.89 -0.01; Al 2.72 0.63 0.00; Al 4.08 6.82 0.00; Al 7.53 4.76 -0.01; Al -0.73 2.70 -0.01"}, "layers": [{"copies": 1, "per_nm²": 0.8, "each_further_copy_eV": {"rev-vdW-DF2": 1.68, "r²SCAN+rVV10": 1.95, "optB88-vdW": 1.48, "RPBE": 2.34, "range": "0.86 eV, 46% of their mean size (0.47 eV without RPBE)", "signs": "agree"}, "in_rev-vdW-DF2": {"copies_by_their_bonds": {"C to 2 Al; N to 2 Al": 1}, "bonds_to_the_slab_Å": {"C–Al": "2.00 to 2.02", "N–Al": "1.89 to 1.93"}, "mean_bader_charge_e": -2.4, "work_function_eV": 4.03, "largest_move_of_a_slab_atom_Å": 0.4, "the_last_copy's_wavenumbers_cm-1": "241 360 470 509 589 1249", "structure_Å": "C 5.51 8.46 1.05; N 4.22 8.18 1.13"}}, {"copies": 5, "per_nm²": 4.1, "each_further_copy_eV": {"rev-vdW-DF2": 1.92, "r²SCAN+rVV10": 2.18, "optB88-vdW": 1.73, "RPBE": 2.39, "range": "0.66 eV, 32% of their mean size (0.45 eV without RPBE)", "signs": "agree"}, "mean_of_all_copies_eV": {"rev-vdW-DF2": 1.87, "r²SCAN+rVV10": 2.14, "optB88-vdW": 1.68, "RPBE": 2.38}, "in_rev-vdW-DF2": {"copies_by_their_bonds": {"C to 2 Al; N to 1 Al": 3, "C to 3 Al; N to 2 Al": 1, "C to 2 Al; N to 2 Al": 1}, "bonds_to_the_slab_Å": {"C–Al": "2.00 to 2.53", "N–Al": "1.89 to 2.12"}, "to_the_nearest_other_copy_Å": "3.12 to 3.92", "mean_bader_charge_e": -1.54, "work_function_eV": 4.88, "largest_move_of_a_slab_atom_Å": 0.43, "the_last_copy_is_bonded": "C to 2 Al; N to 1 Al", "the_last_copy's_wavenumbers_cm-1": "122 218 284 303 335 1980", "structure_Å": "C 5.43 8.48 1.01; N 4.15 8.22 1.12; C -2.48 9.35 1.87; N -2.23 8.23 2.15; C 4.17 2.26 1.01; N 2.88 2.04 1.06; C 7.77 3.61 1.74; N 8.07 2.54 2.13; C 0.86 7.62 1.74; N 1.22 6.55 2.11"}}, {"copies": 7, "per_nm²": 5.8, "each_further_copy_eV": {"rev-vdW-DF2": 2.37, "r²SCAN+rVV10": 2.61, "optB88-vdW": 2.19, "RPBE": 2.95, "range": "0.76 eV, 30% of their mean size (0.42 eV without RPBE)", "signs": "agree"}, "mean_of_all_copies_eV": {"rev-vdW-DF2": 2.01, "r²SCAN+rVV10": 2.27, "optB88-vdW": 1.82, "RPBE": 2.54}, "in_rev-vdW-DF2": {"copies_by_their_bonds": {"C to 2 Al; N to 1 Al": 4, "C to 3 Al; N to 2 Al": 3}, "bonds_to_the_slab_Å": {"C–Al": "1.99 to 2.49", "N–Al": "1.90 to 2.17"}, "to_the_nearest_other_copy_Å": "2.80 to 3.42", "mean_bader_charge_e": -1.53, "work_function_eV": 5.24, "largest_move_of_a_slab_atom_Å": 0.43, "the_last_copy_is_bonded": "C to 2 Al; N to 1 Al", "the_last_copy's_wavenumbers_cm-1": "104 222 266 299 379 1999", "structure_Å": "C 9.82 2.44 1.78; N 8.72 2.25 2.17; C 0.78 7.53 1.73; N 1.12 6.46 2.10; C 5.13 8.41 0.87; N 3.87 8.31 1.11; C 1.28 0.35 1.89; N 0.16 0.21 2.26; C 3.54 2.43 0.88; N 4.05 1.26 1.11; C 8.04 6.20 0.99; N 9.31 6.45 1.13; C 4.60 5.50 1.83; N 5.08 4.47 2.18"}}, {"copies": 10, "per_nm²": 8.3, "each_further_copy_eV": {"rev-vdW-DF2": 3.04, "r²SCAN+rVV10": 3.29, "optB88-vdW": 2.86, "RPBE": 3.63, "range": "0.77 eV, 24% of their mean size (0.43 eV without RPBE)", "signs": "agree"}, "mean_of_all_copies_eV": {"rev-vdW-DF2": 2.32, "r²SCAN+rVV10": 2.57, "optB88-vdW": 2.13, "RPBE": 2.87}, "in_rev-vdW-DF2": {"copies_by_their_bonds": {"C to 2 Al; N to 1 Al": 5, "C to 4 Al; N to 2 Al": 2, "C to 3 Al; N to 3 Al": 1, "C to 3 Al; N to 2 Al": 1, "C to 1 Al": 1}, "bonds_to_the_slab_Å": {"C–Al": "1.94 to 2.49", "N–Al": "1.86 to 2.29"}, "to_the_nearest_other_copy_Å": "2.74 to 2.93", "mean_bader_charge_e": -1.41, "work_function_eV": 5.97, "largest_move_of_a_slab_atom_Å": 0.69, "the_last_copy_is_bonded": "C to 1 Al", "the_last_copy's_wavenumbers_cm-1": "74 116 260 286 347 2136", "structure_Å": "C 4.70 5.22 1.86; N 5.06 4.11 2.09; C -2.52 10.08 1.71; N -2.00 9.18 2.29; C -0.32 1.32 1.88; N 0.09 0.27 2.26; C 0.28 4.32 0.77; N -0.95 4.19 1.11; C 1.68 10.38 0.80; N 0.46 10.31 1.18; C 7.80 3.12 1.81; N 8.35 2.15 2.18; C 1.22 7.46 1.88; N 1.69 6.42 2.16; C 8.56 6.91 1.18; N 8.10 5.77 1.09; C 5.46 8.28 0.89; N 4.18 8.17 1.06; C 2.35 2.83 2.00; N 2.55 2.61 3.13"}}, {"copies": 11, "per_nm²": 9.1, "mean_of_all_copies_eV": {"rev-vdW-DF2": 2.42, "r²SCAN+rVV10": 2.69, "optB88-vdW": 2.23, "RPBE": 2.94}, "in_rev-vdW-DF2": {"copies_by_their_bonds": {"C to 2 Al; N to 1 Al": 6, "C to 1 Al": 3, "C to 2 Al; N to 2 Al": 1, "C to 2 Al and 1 Ni; N to 2 Al and 1 Ni": 1}, "bonds_to_the_slab_Å": {"C–Al": "1.97 to 2.33", "C–Ni": "2.08", "N–Al": "1.86 to 2.36", "N–Ni": "2.14"}, "to_the_nearest_other_copy_Å": "2.59 to 2.90", "mean_bader_charge_e": -1.11, "work_function_eV": 6.83, "largest_move_of_a_slab_atom_Å": 0.96, "the_last_copy_is_bonded": "C to 1 Al", "the_last_copy's_wavenumbers_cm-1": "81 97 269 283 340 2118", "structure_Å": "C 4.24 5.47 1.72; N 4.64 4.42 2.08; C 1.85 0.38 1.79; N 0.80 0.30 2.32; C 0.53 3.25 1.51; N 1.64 3.45 1.89; C 1.63 10.90 1.08; N 1.73 9.68 1.07; C -1.18 8.46 1.91; N -2.33 8.23 2.06; C 7.51 4.06 1.81; N 7.74 3.11 2.47; C 9.75 1.25 0.79; N 10.04 -0.05 0.66; C 1.39 6.53 1.76; N 1.38 7.37 2.59; C -1.47 5.20 1.98; N -1.38 5.14 3.15; C 5.95 7.79 1.68; N 5.47 8.03 2.73; C 4.83 1.21 1.95; N 4.52 1.12 3.08"}}, {"copies": 12, "per_nm²": 9.9, "mean_of_all_copies_eV": {"rev-vdW-DF2": 2.5, "r²SCAN+rVV10": 2.79, "optB88-vdW": 2.29, "RPBE": 3.02}, "in_rev-vdW-DF2": {"copies_by_their_bonds": {"C to 2 Al; N to 1 Al": 3, "C to 1 Al": 3, "C to 2 Al; N to 2 Al": 2, "C to 2 Al": 2, "C to 1 Al; N to 1 Al": 1, "C to 3 Al; N to 2 Al": 1}, "bonds_to_the_slab_Å": {"C–Al": "1.95 to 2.47", "N–Al": "1.88 to 2.11"}, "to_the_nearest_other_copy_Å": "2.65 to 3.03", "mean_bader_charge_e": -1.15, "work_function_eV": 7.22, "largest_move_of_a_slab_atom_Å": 1.38, "the_last_copy_is_bonded": "C to 1 Al", "the_last_copy's_wavenumbers_cm-1": "87 100 287 295 362 2149", "structure_Å": "C 4.26 2.45 0.92; N 3.04 2.03 0.86; C 1.06 7.32 2.28; N 1.56 6.83 3.22; C 0.38 0.34 1.73; N 0.97 0.87 2.60; C 3.91 6.13 1.80; N 3.94 5.21 2.53; C 9.63 2.08 1.82; N 8.52 1.94 2.20; C -2.41 9.37 1.79; N -1.67 8.50 2.08; C 7.09 4.36 1.77; N 6.32 3.94 2.56; C 3.88 9.10 1.82; N 4.15 9.03 2.95; C 6.85 7.38 1.97; N 7.04 7.46 3.12; C 7.20 0.17 0.73; N 6.08 -0.27 1.08; C 0.80 4.59 1.20; N 0.38 3.47 1.22; C -1.76 5.32 1.98; N -1.95 5.36 3.14"}}, {"copies": 13, "per_nm²": 10.8, "mean_of_all_copies_eV": {"rev-vdW-DF2": 2.58, "r²SCAN+rVV10": 2.86, "optB88-vdW": 2.39, "RPBE": 3.14}, "in_rev-vdW-DF2": {"copies_by_their_bonds": {"C to 2 Al; N to 1 Al": 5, "C to 1 Al": 3, "C to 3 Al; N to 3 Al": 1, "C to 4 Al; N to 2 Al": 1, "C to 2 Al; N to 2 Al": 1, "C to 2 Al and 1 Ni; N to 2 Al and 1 Ni": 1, "N to 2 Al": 1}, "bonds_to_the_slab_Å": {"C–Al": "1.92 to 2.50", "C–Ni": "1.91", "N–Al": "1.86 to 2.42", "N–Ni": "2.02"}, "to_the_nearest_other_copy_Å": "2.75 to 3.05", "work_function_eV": 7.14, "largest_move_of_a_slab_atom_Å": 1.05, "the_last_copy_is_bonded": "C to 1 Al", "the_last_copy's_wavenumbers_cm-1": "90 111 273 298 366 2153", "structure_Å": "C 5.24 8.92 1.03; N 4.69 7.79 0.88; C -1.48 5.23 2.39; N -1.83 5.40 3.48; C 1.61 10.57 0.77; N 2.04 9.39 1.01; C 7.78 7.38 1.66; N 7.12 6.39 1.54; C -2.91 5.32 -0.48; N -2.22 6.42 -0.32; C 1.87 6.47 1.82; N 2.56 6.85 2.70; C 4.60 2.40 1.46; N 4.90 1.39 2.03; C -1.20 8.37 1.86; N -0.20 8.55 2.45; C 4.72 5.13 2.21; N 5.33 4.58 3.04; C 2.21 0.25 1.73; N 1.45 -0.14 2.53; C 10.76 1.44 2.90; N 10.99 1.59 1.73; C 7.70 3.45 1.82; N 8.12 2.41 2.19; C 1.86 3.29 1.97; N 1.92 3.36 3.13"}}], "denser_layers": "With 14 copies DFT's relaxations left no such layer: one of the slab's atoms left its site (6 starts); two copies came within bonding distance (1 start). So the last row is where the search ended, and a real layer may saturate before or after it.", "whether_the_methods_agree_on_further_copies": {"margin_eV": 0.05, "on_each_member's_sign": {"agree": 4, "disagree": 0}, "on_each_pair's_order": {"agree": 5, "disagree": 0, "too_close_to_tell": 1}}, "doubts": ["Some of these results are doubtful; see the notes after them."], "notes_on_the_results": {"doubts": ["With 11, 12, 13 in the cell, atoms of the slab move by up to 1.4 Å, which the listed structures don't show. So those energies include a lifting of atoms or a rebuilding of the face, which wasn't searched for itself. They can lie several eV a cell above the lowest, so no further copy's energy is listed between such a row and the next."]}, "run_times": ["a search for a fragment's layers with the learned potential PET-MAD (130 atoms): 8,615 s on 16 vCPUs (AMD EPYC).", "anneals by molecular dynamics, and relaxations with a learned potential, and not DFT, 10 runs (92 to 122 atoms): 97 to 150 s each on one shared H100.", "relaxations with a learned potential, and not DFT, 10 runs (92 to 122 atoms): 1 to 7 s each on one shared H100.", "rev-vdW-DF2 relaxation of a slab in our DFT code, 50 runs (90 to 122 atoms): 31 to 1,163 s each on 16 vCPUs (AMD EPYC, Intel Xeon).", "rev-vdW-DF2 single point on a slab in our DFT code, with a search for lower electronic states, 9 runs (90 to 116 atoms): 43 to 650 s each on 16 vCPUs (AMD EPYC, Intel Xeon).", "r²SCAN+rVV10 single point on a slab in our DFT code, with a search for lower electronic states, 8 runs (90 to 116 atoms): 125 to 695 s each on 16 vCPUs (AMD EPYC, Intel Xeon).", "optB88-vdW single point on a slab in our DFT code, with a search for lower electronic states, 8 runs (90 to 116 atoms): 32 to 151 s each on 16 vCPUs (AMD EPYC, Intel Xeon).", "RPBE single point on a slab in our DFT code, with a search for lower electronic states, 8 runs (90 to 116 atoms): 33 to 109 s each on 16 vCPUs (AMD EPYC, Intel Xeon).", "rev-vdW-DF2 force constants of an adsorbate by finite differences in our DFT code, 7 runs (92 to 116 atoms): 183 to 459 s each on 16 vCPUs (AMD EPYC, Intel Xeon)."]}